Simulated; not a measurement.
{"formula": "Bi6SeO12", "space_group": "R-3", "property": "doping limits", "method": {"name": "r²SCAN supercells of the charged native defects, at one k-point, corrected for their size, and set against HSE06's band edges", "program": "VASP 6.6.1, with our DFT code for the band edges and the permittivity, and pydefect 0.10.1 for the correction", "known_error": "Where two crystals' limits differed by 0.75 eV or more, the one with the lower value had reached the higher measured carrier density in 26 of 26 p-type pairs, mostly against three oxides, and 36 of 47 n-type ones, and in wide gaps the limits can be too hopeful by 0.7 eV or more."}, "notes": ["The limits are from vacancies of Bi, Se and O; the vacancy of a whole SeO₆ ion; interstitial Bi, Se and O; the antisites O on Bi, O on Se, Bi on O, Se on O and Se on Bi. Net charges are in brackets, with any spin. With its electrons paired, each is taken at its usual charges, or, if it has none, at growing charges of both signs, up to one that is too great for it, and beyond 4 only as far as its ions' full charges lead. Unpaired electrons are tried where one of those states has a level for them. A listed state needn't be the defect's stable one anywhere in the gap, and at a high charge may include carriers that the host traps beside it. No molecular ion was calculated as an interstitial. The supercell has 76 atoms, and its images lie 10.4 Å apart. There, at one mean-value k-point, away from Γ, VASP relaxed 110 defect structures with PBEsol, and then, with r²SCAN, each defect's best at each charge that it held. A relaxation stops, often at its first step in the second functional, once it is predicted to gain under 4 meV more in the first or 8 meV in the second, and that gain is counted. One that runs out of steps may have up to 50 meV left. The size correction (after Kumagai and Oba) uses a static permittivity of 25 to 46 by axis.", "A limit is the Fermi level at which the first of these native defects costs nothing, and says nothing of whether a dopant dissolves or is shallow.", "The remaining notes are on the crystal's structure and ground state.", "With spin–orbit coupling a gap in r²SCAN is usually too narrow, so it needn't be nearer the real one than the gap without."], "values": {"host_band_gap_eV": 3.03, "p_type_limit_above_valence_band_eV": 1.11, "n_type_limit_below_conduction_band_eV": null, "growth_for_these_limits": "the one that needs the least gas"}, "structure": {"cell": {"a": 10.412, "c": 9.186}, "sites": [["Bi", "18f", 0.0471, 0.2372, 0.6597], ["Se", "3a", 0, 0, 0], ["O", "18f", 0.0363, 0.161, 0.8894], ["O", "18f", 0.0399, 0.203, 0.3922]], "relaxed_in": "r²SCAN", "starting_structure": "a calculated one from the Alexandria database"}, "ground_state": {"method": "r²SCAN", "program": "our DFT code", "energy_above_hull_meV_per_atom": 103, "magnetic_order": "none"}, "notes_on_the_results": {"notes": ["Aligned by the mean electrostatic potential, HSE06's valence-band top lies 0.47 eV below r²SCAN's, and its conduction-band bottom 0.30 eV above r²SCAN's, whose gap is 2.25 eV with the supercell's settings. These values leave out spin–orbit coupling, which narrows the ground state's gap by 0.13 eV. The chemical potentials are bounded by the crystal's competing phases, calculated in our DFT code with r²SCAN at 0 K, and by O₂ at 1000 K and 1 bar, with free energies from CODATA and the NIST-JANAF tables. Any lower form of its own formula is ignored. These energies put the crystal 103 meV per atom above its competing phases of other formulas, so it is taken as level with them, which narrows the chemical potentials' range or fixes them. No growth is in equilibrium with so unstable a crystal. Its own atoms' chemical potentials are on average 0.10 eV higher than those that are used, and one element's may be many times that, which could shift a limit either way.", "p-type limit: 1.11 eV, counted from the valence-band top into the gap. With the Fermi level there, the O vacancy (2+) costs nothing. This is with chemical potentials, counted from the elements at 0 K, of −2.31 eV for Bi, −1.90 eV for Se and −0.62 eV for O, in equilibrium with solid Bi₁₀O₁₂(SeO₄)₃ (structure by analogy), solid Bi₁₄O₂₀(SeO₄) (structure by analogy) and solid Bi₂O₂(SeO₃) from the Materials Project. By these energies the crystal can't form from O₂ at 1000 K and 1 bar (−1.10 eV for O), so the growth that needs the least of that gas is taken, whether or not it is the best. For p-type doping it is usually the worst. The limit depends on how stable solid Bi₁₀O₁₂(SeO₄)₃ and solid Bi₁₄O₂₀(SeO₄) really are, for which only a predicted structure was used.", "In that growth, with the Fermi level at the valence-band top, the formation energies, in the order in which the donors would pin it, are −2.22 eV for the O vacancy (2+), −5.89 eV for the SeO₆ vacancy (6+), −0.68 eV for Se on Bi (+), −2.60 eV for Se on O (4+), −2.24 eV for interstitial Se (4+), −0.51 eV for the O vacancy (+, spin 1/2), −2.27 eV for Bi on O (5+), −2.45 eV for interstitial Se (6+), −0.90 eV for interstitial Se (3+, spin 1/2), −0.80 eV for interstitial Bi (5+), −0.36 eV for interstitial Bi (3+), −0.31 eV for interstitial Bi (4+, spin 1/2), −0.10 eV for Se on O (3+, spin 1/2), 0.05 eV for Bi on O (3+), 0.64 eV for Se on O (2+), 0.71 eV for interstitial Bi (2+, spin 1/2), 1.46 eV for O on Bi (3+), 3.09 eV for O on Se (4+), 1.61 eV for Bi on O (2+, spin 1/2), 1.61 eV for O on Bi (2+, spin 1/2), 2.45 eV for O on Se (3+, spin 1/2), 4.53 eV for O on Se (2+), 2.66 eV for O on Bi (+), 3.25 eV for Bi on O (+) and 4.03 eV for O on Se (+, spin 1/2). Where a defect costs more at a greater charge, by these energies it never takes that charge with the Fermi level in the gap. For a lower form of O on Se (4+), a lower form of Bi on O (5+), Se on O (6+) and Se on O (8+) there is only a rough estimate from PBEsol, by which each would pin the Fermi level later. Around the O vacancy (2+), its nearest Se (at first 1.83 Å away) moves about 0.25 Å outwards.", "n-type limit: not settled, since the whole cell rearranged around O on Se (6−), O on Se (8−) and O on Se (5−), which might pin first. The structures that did settle put it at 1.09 eV or more, counted from the conduction-band bottom into the gap. With the Fermi level at that value, the Se vacancy (6−) costs nothing. This is in the same growth. The limit depends on how stable solid Bi₁₀O₁₂(SeO₄)₃ and solid Bi₁₄O₂₀(SeO₄) really are, for which only a predicted structure was used.", "In that growth, with the Fermi level at the conduction-band bottom, the formation energies, in the order in which the acceptors would pin it, are −6.55 eV for the Se vacancy (6−), −5.03 eV for the Se vacancy (5−, spin 1/2), −2.67 eV for the Bi vacancy (3−), −1.56 eV for interstitial O (2−), −3.85 eV for O on Bi (5−), −2.66 eV for O on Bi (4−, spin 1/2), −2.17 eV for O on Se (4−), −1.25 eV for O on Bi (3−), −0.61 eV for O on Se (3−, spin 1/2), −0.07 eV for O on Bi (2−, spin 1/2), 0.47 eV for interstitial O (−, spin 1/2), 0.98 eV for Se on O (2−), 1.07 eV for O on Se (2−), 1.73 eV for O on Bi (−), 2.85 eV for Se on O (−, spin 1/2) and 3.02 eV for O on Se (−, spin 1/2). For Bi on O (−), Bi on O (3−), Bi on O (2−), Se on O (4−) and Se on O (3−) there is only a rough estimate from PBEsol, by which each would pin the Fermi level later. Around the Se vacancy (6−), its 6 nearest O (at first 1.83 Å away) move about 0.65 Å outwards.", "HSE06 often falls short in a gap this wide. DD-RSH-CAM, a hybrid whose exact exchange follows the crystal's screening in r²SCAN, puts the band edges 3.6 eV apart, by our DFT code and without spin–orbit coupling. In oxides that is often 0.5 eV or more too wide. With its edges in place of HSE06's, the same defects would give a p-type limit of 1.46 eV. In our tests on four oxides and nitrides, published n-type limits lay within about 0.2 eV of DD-RSH-CAM's, and three p-type ones between the two hybrids'.", "Interstitial Se (5+), Se on Bi (3+) and Se on Bi (2+) are left out, since each doesn't hold that charge here, and takes electrons from the valence band or from distant atoms. Whether a defect holds a charge was tested only in PBEsol or r²SCAN, so a state that is left out might be held with the Fermi level between r²SCAN's band edge and HSE06's. A hole or an electron in a wide orbital that is made of a band's own states is taken to move with that band's edge from r²SCAN to HSE06. The formation energies above include that change, which is 0.95 eV for O on Se (2+) and 0.95 eV for O on Se (4+).", "The remaining notes are on the crystal's structure and ground state.", "Without spin–orbit coupling, a wide gap in r²SCAN of an oxide of Bi is typically within about 10% of the measured edge of absorption."]}, "run_times": {"this_property": ["Our DFT code, r²SCAN single point, 2 runs (19 atoms): 24 s (54 k-points) and 31 s (144 k-points) on 4 vCPUs.", "Our DFT code, HSE06 single point with band energies (19 atoms, 54 k-points, bands at 2 k-points): 99 s on 16 vCPUs (AMD EPYC).", "Our DFT code, r²SCAN single point with band energies (19 atoms, 80 k-points, bands at 4 k-points): 16 s on 4 vCPUs (Intel Xeon 6975P-C).", "Our DFT code, r²SCAN DFPT Γ-point phonons, permittivity and Born charges with their ground state (19 atoms, 4×4×4 k-mesh, further k-points of its own for the field's response): 3.6 min on 4 vCPUs (Intel Xeon 6975P-C).", "pydefect, finite-size charge corrections, 160 runs: 2 to 8 s each on 4 vCPUs, summing to 6.8 min.", "Our DFT code, r²SCAN DFPT permittivity and Born charges with their ground state (19 atoms, 4×4×4 k-mesh, further k-points of its own for the field's response): 16 s on 16 vCPUs (AMD EPYC).", "Our DFT code, RPA@r²SCAN dielectric matrix at one q-point with its ground state (19 atoms, 4 k-points, 1,199 empty bands, 150 eV screening cutoff): 27 s on 16 vCPUs (AMD EPYC).", "Our DFT code, DD-RSH-CAM single point (19 atoms, 54 k-points): 83 s on 16 vCPUs (AMD EPYC).", "Our DFT code, DD-RSH-CAM's screened stand-in single point with band energies (19 atoms, 54 k-points, bands at 2 k-points): 1.8 min on 16 vCPUs (AMD EPYC).", "Its runs, timed or not, include those on the perfect crystal, and any on an element, but not those behind its hull of competing phases."]}}